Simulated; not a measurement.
{"formula": "Ca2RuN2", "space_group": "C2/m", "property": "band gap", "method": {"name": "HSE06, without phonons or spin–orbit coupling", "program": "dft", "known_error": "In our tests HSE06 left no gap in two magnets that are measured to have one of about 1 eV or more."}, "notes": ["The calculation keeps the crystal's symmetry, so it could miss a gap that needs orbitals or charges to order, or atoms to pair.", "Spin–orbit coupling, which is left out, can open a gap in a partly filled 4d or 5d shell.", "An atomic sphere holds only a third to three quarters of a 4d or 5d ion's spin.", "The remaining notes are on the crystal's structure and ground state.", "r²SCAN can give a metal moments that are too large, or that the real one lacks, and can choose the wrong order."], "caution": "The crystal's structure or ground state is in some doubt; see the notes after the results.", "values": {"band_gap_eV": 0.0, "sizes_of_the_largest_moments_within_atomic_spheres_μB": {"Ru": 0.83, "N": 0.2}}, "structure": {"cell": {"a": 10.937, "b": 4.949, "c": 6.662, "beta": 118.84}, "sites": [["Ca", "4i", 0.0299, 0, 0.2677], ["Ca", "4i", 0.3211, 0, 0.8886], ["Ru", "4i", 0.3657, 0, 0.3752], ["N", "4i", 0.1833, 0, 0.1114], ["N", "4i", 0.4882, 0, 0.7175]], "relaxed_in": "r²SCAN", "starting_structure": "a calculated one from the Alexandria database"}, "ground_state": {"method": "r²SCAN", "program": "dft", "energy_above_hull_meV_per_atom": 84, "band_gap_eV": 0.0, "magnetic_order": "antiferromagnetic"}, "notes_on_the_results": {"notes": ["The bands touch, cross or nearly do, so any gap is under 0.05 eV.", "The band edges aren't followed once the gap has closed, so how far the bands overlap or have crossed is unknown.", "The remaining notes are on the crystal's structure and ground state.", "The ground state leaves out spin–orbit coupling, which is strong on Ru, and can change or remove the moments, and with them the order and any gap."]}, "run_times": {"this_property": ["HSE06 single point with band energies (20 atoms, 48 k-points, bands at 9 k-points, spin-polarised): 67 s on 16 vCPUs (AMD EPYC).", "HSE06 single point with band energies (20 atoms, 48 k-points, bands at 9 k-points, spin-polarised): 37 s on 32 vCPUs (AMD EPYC).", "PBEsol+U single point, 4 runs (20 atoms, 12 k-points, spin-polarised): 10 to 14 s each on 4 vCPUs (AMD EPYC), summing to 49 s.", "PBEsol+U search for the lowest filling of the orbitals (20 atoms, 12 k-points, spin-polarised, light settings): 68 s on 4 vCPUs (AMD EPYC).", "Together these used 45 vCPU-minutes."]}}